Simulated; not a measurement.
{"material": "amorphous SiO₂/largely crystalline HfO₂ with an oxide layer of 75% Ti and 25% Pm", "family": "dipole layers between amorphous silica and largely crystalline hafnia", "design": {"dopant": "Ti", "codopant": "Pm", "share": 25}, "added_cations_1e14_per_cm2": {"Pm": 1.81, "Ti": 5.44}, "method": "Learned potentials made this structure. NEP89 quenched the two films, and PET-MAD relaxed them, and then, with every mass set to 25 u, melted the middle of the stack at 5000 K, held it at 3200 K for 4.5 ps, cooled it to 1400 K in 9 ps and then to 100 K, and relaxed it. r²SCAN in our DFT code at 500 eV (PAW, Γ point, dipole correction) then relaxed it for up to 12 steps, towards 0.12 eV/Å. Atoms tagged 0 stayed where the potentials put them, and those tagged 2 moved as one body. The undoped stacks' and crystalline oxides' values were calculated beforehand in our DFT code, with the same PAW files. A threshold shift is the vacuum step of a blank, which is the same stack with a layer of HfO₂, less this stack's. The learned potential is poor for open 4f shells, so it melted La in place of Pm, and only the DFT relaxation tells the two apart. There Pm is trivalent, with its 4f electrons held in the core, so their levels are left out of the gap.", "check_against_measurements": "This method missed its check: for six elements, differences between mean shifts were 0.32 V off, where 0.25 was allowed and predicting no change gives 0.44. That supports a large change's direction, and not its size. The other quantities are unchecked. No measured shift was compared for Pm. Measured with Ti alone, in other stacks: about +0.25 V for 1 nm of its oxide (Maeng et al., Applied Physics Letters 96, 082905, 2010).", "limits": "There is no silicon channel, gate metal or fixed charge, and the layer was put at the interface by hand. The potentials have no explicit long-range electrostatics. PET-MAD's energies favour large dipoles more than r²SCAN's do, so it probably exaggerates differences between layers. The slab's free faces can set its gap. The melt's height is fixed by an assumed volume for each oxide, which the added thickness mostly repeats.", "note": "This is one small glass. Its step scatters from glass to glass by 0.6 to 1.2 V, depending on the layer, so only the mean of many is a prediction. A state's shares are as our DFT code divides it among the atoms, and another division would give other shares.", "caution": "Some of these results are doubtful; see the notes after them.", "zero_of_the_shifts": "The blank only adds HfO₂ to HfO₂, which should shift nothing, yet its vacuum step lies 0.26 ± 0.05 V from that of the stack with no layer, for an unknown cause. So the zero of these shifts is unsure by about that much, and those from the blank were mostly more negative than the measured ones. This layer's mean shift is negative from the blank and positive from the stack with no layer, so the calculation doesn't show which way it moves a threshold.", "threshold_shift_of_all_cells_V": {"mean": -0.133, "standard_error": 0.073, "cells": 127, "mean_from_the_stack_with_no_layer": 0.135}, "r2SCAN": {"vacuum_step_hafnia_less_silica_eV": -0.534, "slab_gap_eV": 3.454, "highest_filled_state_shares": {"O": 0.96, "Si": 0.0, "Hf": 0.03, "Ti": 0.01, "Pm": 0.0}, "lowest_empty_state_shares": {"O": 0.22, "Si": 0.0, "Hf": 0.03, "Ti": 0.74, "Pm": 0.0}, "threshold_shift_V": -1.143, "largest_force_left_eV_per_angstrom": 0.305, "dopants": {"Pm": {"effective_coordination_number": 4.36, "oxygen_bond_angstrom": 2.304, "share_of_its_oxygens_on_Si": 0.33, "share_of_its_oxygens_on_Hf": 0.44}, "Ti": {"effective_coordination_number": 4.42, "oxygen_bond_angstrom": 1.872, "share_of_its_oxygens_on_Si": 0.14, "share_of_its_oxygens_on_Hf": 0.64}}, "Si_O_Si_bridges": 45, "oxygens_on_one_Si": 6, "O_O_bonds": 0}, "structure_from_the_learned_potentials": {"cell_angstrom": [10.5, 10.5, 29.0], "elements": "O O O O Si O O Si Si Si O O Si O O O O Si Si O O O O O Si Si O Si O O O O O Si Si Si O Si Si Si Si O O O O O O Si O O O O O O O O O O Si Si Si O O Si O O Si O O O Si O O O Hf O O Hf O O O Hf O O Hf O Hf Hf O O O O Hf Hf Hf O O O Hf Hf O O O O O O O Hf Hf Hf Hf O O Hf Hf O O O O Hf O O Hf Hf O Hf O Hf O O O Hf O O O O O O Hf O O O O O O Ti O Ti O O Pm O O O O O O O Ti O Ti O O Ti Pm Ti O", "tags": "01001011111001110110111010011010100000000111001001101010000100000110111021211212122221222112111221122222221111111222111112112112121212122222121111111111111111111111111", "positions_angstrom": [[6.782, 2.084, 7.454], [9.515, 7.261, 10.793], [2.41, 1.189, 8.252], [6.141, 0.869, 5.214], [0.0, 1.895, 13.871], [6.708, 7.78, 6.483], [5.939, 7.504, 12.213], [0.266, 1.929, 10.802], [0.271, 4.701, 9.657], [6.773, 8.934, 12.162], [9.079, 1.426, 14.433], [4.824, 8.987, 5.335], [7.979, 6.825, 6.901], [4.996, 2.213, 11.968], [4.095, 6.037, 10.188], [0.682, 3.143, 9.789], [10.348, 5.186, 8.136], [2.518, 0.351, 9.657], [8.192, 7.563, 9.853], [9.706, 1.882, 7.857], [1.562, 0.97, 10.786], [7.526, 9.162, 13.572], [7.077, 6.368, 10.124], [5.014, 4.557, 7.651], [5.25, 0.864, 11.05], [10.426, 5.354, 6.521], [1.465, 5.712, 6.069], [9.462, 5.961, 11.805], [2.147, 9.326, 9.271], [2.702, 5.34, 8.347], [9.521, 4.763, 10.71], [10.083, 3.88, 5.964], [10.408, 2.378, 12.297], [9.359, 0.531, 8.691], [7.016, 2.098, 5.841], [4.957, 0.007, 5.943], [5.346, 5.989, 5.393], [6.513, 0.741, 8.311], [1.21, 9.049, 7.975], [5.143, 7.518, 6.002], [9.977, 2.309, 6.31], [7.565, 8.853, 10.687], [2.647, 6.859, 12.431], [7.972, 5.916, 12.515], [9.336, 6.486, 6.025], [7.905, 10.429, 8.33], [3.945, 0.292, 10.354], [2.366, 6.455, 7.22], [0.948, 1.643, 5.975], [5.844, 10.276, 12.066], [6.237, 1.202, 9.827], [7.331, 5.355, 7.09], [1.393, 5.606, 10.448], [8.602, 1.874, 5.501], [4.328, 3.551, 9.859], [1.222, 7.476, 7.765], [6.362, 3.542, 5.441], [3.753, 7.246, 6.866], [2.174, 0.802, 6.655], [6.573, 6.11, 11.666], [5.979, 4.816, 6.371], [10.334, 9.829, 8.25], [5.356, 10.391, 7.54], [4.13, 4.898, 8.968], [1.809, 9.721, 6.627], [0.52, 3.226, 14.729], [4.578, 3.707, 11.47], [3.577, 0.885, 5.835], [9.532, 1.026, 10.217], [5.791, 4.712, 11.868], [2.799, 5.854, 11.237], [8.545, 7.534, 8.221], [7.617, 5.566, 21.959], [9.46, 1.68, 20.122], [2.365, 6.686, 22.256], [2.401, 6.968, 20.135], [7.775, 4.085, 14.636], [9.367, 1.434, 22.257], [0.816, 10.102, 18.302], [7.614, 8.093, 21.767], [2.08, 1.171, 16.73], [4.115, 4.102, 23.356], [4.107, 2.845, 21.773], [5.865, 8.058, 23.719], [2.364, 1.437, 22.257], [7.634, 7.03, 18.088], [5.867, 6.684, 22.251], [4.114, 9.351, 23.354], [2.368, 5.252, 23.786], [6.348, 0.082, 16.122], [5.89, 2.56, 16.795], [0.612, 8.092, 21.77], [7.611, 8.256, 19.675], [7.417, 8.814, 15.572], [4.169, 3.173, 19.749], [5.868, 5.25, 23.779], [0.613, 2.843, 21.774], [5.64, 7.975, 15.971], [5.75, 0.772, 17.918], [5.866, 1.435, 22.256], [9.366, 2.807, 23.727], [2.363, 8.059, 23.725], [5.865, 10.499, 23.782], [2.366, 0.001, 23.783], [4.115, 0.32, 21.963], [7.615, 2.842, 21.771], [5.954, 4.269, 19.776], [9.358, 5.724, 18.409], [7.624, 3.036, 19.614], [0.522, 3.093, 19.713], [4.25, 8.434, 19.592], [5.307, 5.011, 16.235], [2.315, 4.319, 16.464], [0.615, 9.348, 23.354], [7.616, 9.347, 23.352], [9.366, 10.497, 23.784], [9.261, 9.461, 19.641], [10.298, 5.828, 13.197], [5.839, 6.997, 20.051], [9.424, 0.422, 18.196], [9.356, 6.943, 20.102], [7.616, 0.318, 21.965], [2.354, 5.738, 18.53], [5.997, 5.62, 18.141], [9.364, 8.056, 23.722], [0.682, 8.461, 19.636], [0.663, 7.088, 18.196], [7.617, 4.101, 23.352], [4.102, 4.609, 18.275], [9.364, 5.25, 23.781], [2.521, 9.488, 19.879], [0.616, 4.099, 23.358], [2.207, 1.642, 19.992], [5.864, 2.81, 23.724], [3.983, 9.838, 17.883], [0.616, 0.316, 21.964], [0.617, 5.565, 21.965], [2.364, 2.809, 23.729], [9.367, 6.684, 22.252], [4.107, 8.095, 21.769], [9.31, 4.256, 19.916], [4.114, 5.568, 21.964], [5.806, 1.744, 20.078], [8.189, 6.957, 15.27], [3.992, 7.19, 18.043], [4.348, 3.541, 16.514], [0.625, 4.607, 18.304], [8.848, 5.449, 14.662], [7.706, 4.497, 18.026], [9.962, 5.104, 16.22], [2.049, 5.681, 14.29], [3.202, 4.386, 12.046], [6.079, 9.516, 19.256], [7.668, 1.462, 18.285], [1.272, 0.886, 13.992], [8.709, 9.629, 16.89], [2.348, 4.219, 19.968], [10.477, 2.281, 17.777], [0.61, 3.603, 16.541], [3.919, 2.489, 14.977], [2.488, 0.455, 18.495], [3.978, 1.919, 18.169], [2.77, 7.247, 15.63], [2.748, 0.977, 15.102], [6.875, 1.986, 14.702], [3.948, 8.42, 16.276], [3.583, 9.894, 15.185]]}, "structure_after_r2SCAN": {"cell_angstrom": [10.5, 10.5, 29.0], "elements": "O O O O Si O O Si Si Si O O Si O O O O Si Si O O O O O Si Si O Si O O O O O Si Si Si O Si Si Si Si O O O O O O Si O O O O O O O O O O Si Si Si O O Si O O Si O O O Si O O O Hf O O Hf O O O Hf O O Hf O Hf Hf O O O O Hf Hf Hf O O O Hf Hf O O O O O O O Hf Hf Hf Hf O O Hf Hf O O O O Hf O O Hf Hf O Hf O Hf O O O Hf O O O O O O Hf O O O O O O Ti O Ti O O Pm O O O O O O O Ti O Ti O O Ti Pm Ti O", "tags": "01001011111001110110111010011010100000000111001001101010000100000110111021211212122221222112111221122222221111111222111112112112121212122222121111111111111111111111111", "positions_angstrom": [[6.782, 2.084, 7.454], [9.51, 7.326, 10.707], [2.41, 1.189, 8.252], [6.141, 0.869, 5.214], [-0.016, 1.818, 13.749], [6.708, 7.78, 6.483], [5.948, 7.554, 12.214], [0.247, 1.924, 10.756], [0.283, 4.699, 9.642], [6.806, 8.974, 12.15], [9.136, 1.19, 14.337], [4.824, 8.987, 5.335], [7.979, 6.825, 6.901], [5.073, 2.251, 11.929], [4.09, 6.051, 10.169], [0.684, 3.141, 9.761], [10.348, 5.186, 8.136], [2.521, 0.349, 9.658], [8.155, 7.611, 9.825], [9.706, 1.882, 7.857], [1.535, 0.959, 10.758], [7.641, 9.196, 13.494], [7.046, 6.416, 10.099], [5.014, 4.557, 7.651], [5.262, 0.884, 11.043], [10.426, 5.354, 6.521], [1.465, 5.712, 6.069], [9.465, 6.021, 11.68], [2.168, 9.324, 9.257], [2.702, 5.34, 8.347], [9.495, 4.793, 10.633], [10.083, 3.88, 5.964], [10.303, 2.371, 12.213], [9.359, 0.531, 8.691], [7.016, 2.098, 5.841], [4.957, 0.007, 5.943], [5.346, 5.989, 5.393], [6.513, 0.741, 8.311], [1.21, 9.049, 7.975], [5.143, 7.518, 6.002], [9.977, 2.309, 6.31], [7.536, 8.898, 10.646], [2.679, 6.932, 12.368], [7.995, 5.955, 12.437], [9.336, 6.486, 6.025], [7.905, 10.429, 8.33], [3.939, 0.322, 10.376], [2.366, 6.455, 7.22], [0.948, 1.643, 5.975], [5.874, 10.322, 12.077], [6.242, 1.204, 9.817], [7.331, 5.355, 7.09], [1.391, 5.609, 10.442], [8.602, 1.874, 5.501], [4.335, 3.558, 9.858], [1.222, 7.476, 7.765], [6.362, 3.542, 5.441], [3.753, 7.246, 6.866], [2.174, 0.802, 6.655], [6.561, 6.161, 11.65], [5.979, 4.816, 6.371], [10.334, 9.829, 8.25], [5.356, 10.391, 7.54], [4.13, 4.898, 8.968], [1.809, 9.721, 6.627], [0.345, 3.198, 14.544], [4.584, 3.737, 11.473], [3.577, 0.885, 5.835], [9.505, 1.018, 10.205], [5.789, 4.76, 11.86], [2.802, 5.854, 11.235], [8.545, 7.534, 8.221], [7.907, 6.017, 21.525], [9.706, 2.126, 19.705], [2.655, 7.136, 21.821], [2.669, 7.404, 19.66], [7.971, 4.026, 14.435], [9.657, 1.884, 21.823], [1.019, 10.396, 17.85], [7.905, 8.543, 21.333], [2.456, 1.466, 16.34], [4.405, 4.552, 22.921], [4.397, 3.296, 21.338], [6.155, 8.508, 23.284], [2.655, 1.887, 21.823], [7.812, 7.336, 17.614], [6.157, 7.134, 21.816], [4.404, 9.801, 22.919], [2.658, 5.702, 23.351], [6.583, 0.236, 15.821], [5.967, 2.789, 16.373], [0.902, 8.542, 21.335], [7.938, 8.694, 19.147], [7.602, 8.893, 15.521], [4.426, 3.52, 19.268], [6.158, 5.7, 23.345], [0.903, 3.293, 21.34], [5.825, 8.104, 15.713], [6.092, 1.05, 17.616], [6.156, 1.885, 21.821], [9.656, 3.257, 23.293], [2.653, 8.509, 23.291], [6.155, 10.949, 23.348], [2.656, 0.451, 23.349], [4.405, 0.77, 21.529], [7.905, 3.292, 21.337], [6.136, 4.704, 19.176], [9.641, 6.084, 17.943], [7.876, 3.492, 19.152], [0.863, 3.541, 19.289], [4.575, 8.73, 19.23], [5.602, 5.3, 15.61], [2.537, 4.47, 15.621], [0.905, 9.798, 22.92], [7.906, 9.797, 22.918], [9.656, 10.947, 23.35], [9.631, 9.924, 19.539], [10.347, 5.933, 13.024], [6.211, 7.478, 19.706], [9.679, 0.804, 18.051], [9.601, 7.372, 19.602], [7.906, 0.768, 21.531], [2.66, 6.204, 18.03], [6.202, 5.946, 17.507], [9.655, 8.506, 23.287], [0.926, 8.83, 19.233], [0.883, 7.433, 17.783], [7.907, 4.551, 22.918], [4.229, 4.716, 17.577], [9.655, 5.7, 23.347], [2.789, 9.896, 19.501], [0.906, 4.549, 22.924], [2.394, 2.053, 19.577], [6.154, 3.26, 23.289], [4.175, 9.934, 17.44], [0.906, 0.766, 21.53], [0.908, 6.015, 21.531], [2.654, 3.26, 23.295], [9.658, 7.134, 21.818], [4.397, 8.545, 21.335], [9.621, 4.689, 19.435], [4.405, 6.019, 21.53], [6.184, 2.218, 19.664], [8.348, 7.05, 15.064], [4.5, 7.29, 17.8], [4.573, 3.875, 15.848], [0.99, 4.954, 17.779], [8.91, 5.489, 14.428], [8.004, 4.833, 17.516], [10.346, 5.428, 15.732], [1.834, 6.241, 14.298], [3.199, 4.4, 12.017], [6.276, 9.938, 18.955], [7.961, 1.905, 17.814], [1.368, 0.961, 13.787], [8.588, 9.754, 17.206], [2.68, 4.672, 19.518], [10.836, 2.562, 17.462], [0.883, 3.805, 16.141], [4.214, 2.539, 14.456], [2.743, 0.739, 18.165], [4.286, 1.908, 18.046], [2.822, 7.432, 15.888], [2.976, 1.137, 14.698], [6.984, 1.99, 14.406], [4.14, 8.703, 15.974], [3.745, 9.97, 14.72]]}, "notes_on_the_results": {"known_limit": "Where our DFT code holds a lanthanide's 4f shell in the core, it uses pslibrary's PAW files with an added f projector. That projector was set by agreement with VASP, so a repeat in VASP isn't wholly independent. "}, "run_times": ["melt and quench of 2 cells with the learned potential PET-MAD, 64 runs (167 atoms): 2,032 to 8,424 s each on 4 vCPUs (AMD EPYC, Intel Xeon).", "r²SCAN relaxation in our DFT code, 128 runs (167 atoms): 123 to 1,285 s each on 16 vCPUs (AMD EPYC, Intel Xeon).", "HSE06 single point in our DFT code, 4 runs (167 atoms): 502 to 1,219 s each on 16 vCPUs (AMD EPYC, Intel Xeon)."]}